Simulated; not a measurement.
{"formula": "NbV5Sn2", "space_group": "P-4m2", "property": "orbital make-up of the electronic states", "method": {"name": "r²SCAN, with Löwdin's projections of the states", "program": "our DFT code", "known_error": "In our tests on 61 crystals, our DFT code and VASP agreed within 0.05 eV on a centre and 1 point on a share nine times in ten, but another choice of orbitals often changes a share by 10 to 60% of itself, and typically moves a centre by 0.1 eV, or by 0.3 for an early metal's d and 0.7 for a metal's p."}, "notes": ["Our DFT code projects the states on free atoms' orbitals, made orthogonal by Löwdin's method, and our own script averages over energy, so counts and shares are approximate.", "A shell's centre is the mean energy of the middle 80% of its filled states, over all its element's atoms, and its marks are the means around their 10% and 90% points. Its count includes its share of the bonds, so a formally empty shell has one too.", "Energies are from the Fermi level, and states are counted down to −17 eV. A shell may have gaps between its marks, so its centre is a mean and needn't be a level. Weight in a distant band can pull a mark far out, and the centre too.", "Densities of states are of both spins, and are converged to about 5%, except beside narrow peaks and in dips. Those at the Fermi level are averaged over about 0.1 eV, so beside a steep edge they take in its tail.", "The rest of the states lies in shells that aren't named, such as most elements' outer s, or in no orbital, as between the atoms. Most metals' empty p shells aren't projected on, so their neighbours' counts and shares take in part of that weight.", "These states are calculated without spin–orbit coupling, which would split Sn 5p.", "The remaining notes are on the crystal's structure and ground state.", "r²SCAN can give a metal moments that are too large, or that the real one lacks, and can choose the wrong order."], "caution": "The crystal's structure or ground state is in some doubt; see the notes after the results.", "structure": {"cell": {"a": 5.049, "c": 5.081}, "sites": [["Nb", "1a", 0, 0, 0], ["V", "1d", 0, 0, 0.5], ["V", "4k", 0.2478, 0.5, 0.2374], ["Sn", "2g", 0, 0.5, 0.7344]], "relaxed_in": "r²SCAN", "starting_structure": "a calculated one from the Open Quantum Materials Database"}, "values": {"filled_shells": {"Nb 4d": {"electrons_per_atom": 4.5, "centre_eV": -1.99, "lower_mark_eV": -4.7, "upper_mark_eV": -0.4}, "V 3d": {"electrons_per_atom": 3.9, "centre_eV": -1.43, "lower_mark_eV": -3.4, "upper_mark_eV": -0.3}, "Sn 5s": {"electrons_per_atom": 1.3, "centre_eV": -8.5, "lower_mark_eV": -9.3, "upper_mark_eV": -5.8}, "Sn 5p": {"electrons_per_atom": 3.2, "centre_eV": -3.34, "lower_mark_eV": -5.0, "upper_mark_eV": -1.3}}, "states_at_the_fermi_level_per_eV_per_atom": 0.79, "mean_states_per_eV_per_atom_in_ranges_from_the_fermi_level": {"−1.5 to 0 eV": 1.2, "−0.3 to 0 eV": 1.09, "0 to 0.3 eV": 0.56, "0 to 1.5 eV": 0.77}, "shares_at_the_fermi_level_percent": {"V 3d": 73, "Nb 4d": 14, "Sn 5p": 5, "the rest": 8}, "states_at_the_fermi_level_per_eV_per_atom_of_its_element": {"Nb 4d": 0.89, "V 3d": 0.92, "Sn 5s": 0.015, "Sn 5p": 0.16}}, "ground_state": {"method": "r²SCAN", "program": "our DFT code", "energy_above_hull_meV_per_atom": 37, "magnetic_order": "antiferromagnetic", "kind_of_order_is_decided_in_this_method": false}, "notes_on_the_results": {"notes": ["Within 1.5 eV of the Fermi level the density of states, per eV and atom and averaged over about 0.1 eV, is highest (1.68) at −1.35 eV. It stays above half of that from −2.03 to −1.07 eV, which reaches beyond those 1.5 eV. Within 1.5 eV of the Fermi level it is lowest (0.50) at +0.25 eV.", "The remaining notes are on the crystal's structure and ground state.", "The magnetic order is undecided, since the lowest states are too close to rank with confidence.", "In its magnetic order, a distortion strains the crystal by up to 0.4% and shifts atoms by up to 0.06 Å, which is averaged out in the structure that is given."]}, "run_times": {"this_property": ["Our DFT code, r²SCAN single point with density of states (16 atoms, 175 k-points, 1,053-point k-mesh for the density of states, spin-polarised): 5.1 min on 16 vCPUs (AMD EPYC)."]}}